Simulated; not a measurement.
{"formula": "LiMgAs", "space_group": "F-43m", "property": "Raman spectrum", "method": {"name": "harmonic modes at Γ, from force constants, Born charges and Raman tensors by perturbation theory in r²SCAN, with Placzek's formula for a powder's areas at 532 nm and 300 K, off resonance", "program": "The DFT code, with our own scripts for the modes, their symmetries and their areas", "known_error": "In our tests on 40 insulators, half of 110 measured Raman lines were met within 1.4%, and nine in ten within 7%; the line of largest area was the one that is measured strongest in 8 of 10 crystals (whose spectra we took from memory), and no efficiency was set against a measured one."}, "notes": ["Strongest means of largest area. Widths aren't calculated, and a narrow line may stand taller.", "Only a few kinds of bond are examined in naming a mode's motion, so it may also stretch others.", "Stability away from Γ wasn't calculated.", "The remaining notes are on the crystal's structure and ground state.", "The gap in r²SCAN is typically 20 to 30% too narrow, by our tests."], "caution": "Some of these results are doubtful; see the notes after them.", "values": {"lines_allowed_by_symmetry": 2, "strongest_line_cm-1": 327, "strongest_line_percent_of_area": 93, "strongest_line_efficiency_1e-9_per_cm_per_sr": 140, "total_efficiency_1e-9_per_cm_per_sr": 150, "lines": [{"frequency_cm-1": 250, "symmetry": "T2", "area_percent_of_strongest": 8, "kinetic_energy_and_motion": "Mg 62%, As 29%; stretches Mg–As"}, {"frequency_cm-1": 327, "symmetry": "T2", "area_percent_of_strongest": 100, "kinetic_energy_and_motion": "Li 84%, Mg 15%; stretches Li–As"}], "optical_modes_by_where_symmetry_allows_them": {"Raman and infrared": "2T2"}, "mean_electronic_permittivity": 6.81}, "structure": {"cell": {"a": 6.164}, "sites": [["Li", "4a", 0, 0, 0], ["Mg", "4b", 0.5, 0.5, 0.5], ["As", "4c", 0.25, 0.25, 0.25]], "relaxed_in": "r²SCAN", "starting_structure": "a calculated one from the Materials Project"}, "ground_state": {"method": "r²SCAN", "program": "dft", "energy_above_hull_meV_per_atom": 0, "magnetic_order": "none"}, "notes_on_the_results": {"notes": ["With a least direct gap of only 2.38 eV in r²SCAN, the Raman strengths are rough, and in our test a gap of 1.2 eV gave ZnO the wrong strongest line. They grow fast as a gap narrows, so any error in the gap shows in them, and a laser of 2.33 eV that is near the real gap, or above it, gives other strengths, by resonance.", "Polar modes are given at their transverse frequencies, with only the Raman area that is scattered within about 15 cm⁻¹ of those. Their longitudinal and oblique waves scatter at other frequencies, up to 347 cm⁻¹, and are left out of the lines, the total and the shares."]}, "run_times": {"this_property": ["r²SCAN DFPT Γ-point phonons, permittivity and Born charges with their ground state (3 atoms, 6×6×6 k-mesh, further k-points of its own for the field's response): 10 s on 4 vCPUs (AMD EPYC 9R45).", "r²SCAN DFPT Raman tensors and χ⁽²⁾ with their ground state (3 atoms, 6×6×6 k-mesh, 9×9×9 k-mesh for the density and further k-points of its own for the field's response): 20 s on 16 vCPUs (AMD EPYC).", "Together these used 6.0 vCPU-minutes."]}}